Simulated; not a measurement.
{"formula": "SrSbF", "space_group": "P2_1/m", "property": "plasma frequency and Fermi velocity", "method": {"name": "r²SCAN+rVV10", "program": "The DFT code and BoltzTraP2 26.3.1", "known_error": "In our tests on 28 metals, its plasma frequencies missed the measured ones by 13% in the median and were mostly too high, most of all in the magnets Fe and FeSn, at 1.7 and 2.6 times the measured."}, "notes": ["BoltzTraP2 interpolated the bands from 7843 irreducible k-points. The sums over the Fermi surface are at 300 K, without spin–orbit coupling. The plasma frequency is Drude's, unscreened. All electrons are taken to have one mean free path λ, which isn't calculated. Correlations that make electrons heavier are left out."], "values": {"plasma_frequency_eV": 3.25, "rms_fermi_velocity_1e5_m_per_s": 8.78, "resistivity_times_mean_free_path_1e-16_ohm_m2": 48.5, "lowest_plasma_frequency_eV": 0.53, "highest_plasma_frequency_eV": 4.69, "resistivity_times_mean_free_path_along_best_axis_1e-16_ohm_m2": 25.4, "resistivity_times_mean_free_path_along_worst_axis_1e-16_ohm_m2": 701}, "structure": {"cell": {"a": 4.359, "b": 4.393, "c": 7.833, "beta": 91.63}, "sites": [["Sr", "2e", 0.2426, 0.25, 0.3371], ["Sb", "2e", 0.7274, 0.25, 0.9999], ["F", "2e", 0.7514, 0.25, 0.5005]], "relaxed_in": "r²SCAN+rVV10", "starting_structure": "a calculated one from the Alexandria database"}, "ground_state": {"method": "r²SCAN+rVV10", "program": "dft", "energy_above_hull_meV_per_atom": 75, "magnetic_order": "none"}, "notes_on_the_results": {"notes": ["The plasma frequency is 4.69 eV along b, 3.08 along a and 0.53 normal to the ab plane, with a root mean square of 3.25. On their own k-mesh, these sums have 0.13 states per eV and atom at the Fermi level.", "The resistivity times λ is 25.4 × 10⁻¹⁶ Ω m² along b, 47.4 along a and 701 normal to the ab plane, with a harmonic mean of 48.5."]}, "run_times": {"this_property": ["r²SCAN+rVV10 single point with band energies, 10 runs (6 atoms, 300 k-points): from 5 s (bands at 140 k-points) to 33 s (bands at 3,922 k-points) on 16 vCPUs (AMD EPYC), summing to 2.2 min.", "BoltzTraP2, band interpolation and Boltzmann transport, 4 runs (6 atoms, 3 bands): from 6 s (140 irreducible k-points) to 62 s (2,783 irreducible k-points) on 4 vCPUs (Intel Xeon), summing to 83 s.", "BoltzTraP2, band interpolation and Boltzmann transport (6 atoms, 3 bands, 7,843 irreducible k-points): 3.0 min on 32 vCPUs (AMD EPYC).", "Together these used 2.3 vCPU-hours."]}}